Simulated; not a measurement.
{"formula": "K2BaPuO4", "space_group": "P2/m", "property": "magnetic ground state among collinear orders", "method": {"name": "r²SCAN", "program": "dft", "known_error": "On compounds of Ce, Yb and the actinides in our tests, it told rightly whether a magnet has a net moment or is an antiferromagnet in 29 of 41, and gave moments to 30 of 43 that have no magnetic order."}, "notes": ["The moments are spins alone, and a site's is that within a sphere whose radius is about 0.4 of its atom's shortest bond.", "A label such as O1 counts that element's sites, in the structure's order.", "The values with spin–orbit coupling rest on a further run, with no atom moved and the spins started along c. All the others leave it out. A small change in an actinide's spin doesn't show that the coupling matters little.", "A partly filled 5f shell has several states in r²SCAN, and a calculation can end in one that is up to 0.1 eV per atom above the lowest, with another gap and another ranking of the magnetic orders.", "The moments on plutonium are the spins alone, without the orbital moment, which opposes the spin and is usually as large or larger. The real moments on plutonium, and their order, may be quite different, or they may vanish.", "r²SCAN puts the filled 5f levels of plutonium too high and the empty ones too low, so the real gap may be much wider than r²SCAN's, as it was by 1.5 to 2 eV in our tests of three dioxides.", "With spin–orbit coupling a gap in r²SCAN is usually too narrow, so it needn't be nearer the real one than the gap without."], "caution": "Some of these results are doubtful; see the notes after them.", "values": {"magnetic_order": "antiferromagnetic", "kind_of_order_is_decided_in_this_method": true, "net_moment_μB_per_formula_unit": 0.0, "site_moments_μB": {"Pu": [3.52, -3.52], "O1": [0.06, -0.06]}, "with_spin_orbit": {"sizes_of_spin_moments_μB": {"Pu": 3.35}}, "without_it_on_the_same_k_points": {"sizes_of_spin_moments_μB": {"Pu": 3.52}}, "list_of_orders": [{"order": "the ground state's order (spins opposed in all of the Pu–Pu pairs at 3.67 Å and all at 6.59 Å)", "energy_meV_per_magnetic_atom": -4.9}, {"order": "spins opposed in all of the Pu–Pu pairs at 3.67 Å and half at 6.59 Å", "energy_meV_per_magnetic_atom": -4.8}, {"order": "spins opposed in all of the Pu–Pu pairs at 3.67 Å and none at 6.59 Å", "energy_meV_per_magnetic_atom": -4.6}, {"order": "spins opposed in half of the Pu–Pu pairs at 3.67 Å and all at 6.59 Å", "energy_meV_per_magnetic_atom": -2.1}, {"order": "parallel spins", "energy_meV_per_magnetic_atom": 0}]}, "structure": {"cell": {"a": 6.598, "b": 3.665, "c": 6.596, "beta": 110.9}, "sites": [["K", "1a", 0, 0, 0], ["K", "1e", 0.5, 0.5, 0], ["Ba", "1f", 0, 0.5, 0.5], ["Pu", "1g", 0.5, 0, 0.5], ["O", "2m", 0.2924, 0, 0.6889], ["O", "2n", 0.2937, 0.5, 0.3043]], "relaxed_in": "r²SCAN", "starting_structure": "a calculated one from the Alexandria database"}, "ground_state": {"method": "r²SCAN", "program": "dft", "energy_above_hull_meV_per_atom": 30}, "notes_on_the_results": {"notes": ["By their coarse meshes of k-points, the list's energies can be several meV off.", "Spins are opposed in all of the Pu–Pu pairs at 3.67 Å. The spins form alternating (1 1 −1) layers, 3.0 Å apart.", "This is the lowest state found from ten collinear starts. The list's distances and energies, per Pu, are from rougher runs with fewer k-points, on the structure relaxed from parallel spins. With the two compared states relaxed and with the full k-points, this state lies 5.1 meV per Pu below parallel spins. The list leaves out further states, from −1.9 up."]}}